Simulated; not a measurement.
{"film": "amorphous HfSiO₄", "guest": "Pd", "charge": "0", "method": "Plane-wave PAW DFT in our DFT code, at Γ, in fixed periodic cells with one added atom of the guest. Many starts were proposed by a learned potential, and r²SCAN found every structure here, with a cutoff of 330 eV, coarse grids and a held total spin. Energies are single points at those structures, with a free spin and the program's search for lower electronic states, in r²SCAN, r²SCAN+rVV10 and PBEsol at 570 eV, and in HSE06 and DD-PBE0 at 510 eV. (The cutoffs are smooth, and the program's warnings quote their upper ends, 10% higher.) Another method may prefer another site, spin or path than r²SCAN's. DD-PBE0 is PBE0 with 1/ε∞ of exact exchange, here 0.33. A full shell with a wide gap was tested for a magnetic state only in r²SCAN. There is no spin–orbit coupling, and no thermal or zero-point term. A cell's highest filled and lowest empty Kohn–Sham levels are given where they lie at the guest, shifted for its images, which can put them outside the gap.", "cells": "The film is modelled by 6 periodic cells, with no surface, which were chosen from 8 for a low energy, a wide gap and few dangling bonds. First the learned potential PET-MAD-S 1.6 quenched them from the melt at a median rate of about 70 K/ps, with springs to keep hot anions from pairing. r²SCAN, in an earlier build of our DFT code, then aged each by keeping whichever of over 100 local disturbances lowered it, and r²SCAN+rVV10 relaxed it to zero stress. This record uses 3 of them.", "check_against_measurements": "This film and charge haven't been checked. In the method's main check, which it missed, singly charged ions' barriers in SiO₂ and As₂Se₃ were about a quarter too low. Six looser comparisons were from 56% too low to 31% too high, and four disputed or doubtful measurements were missed by factors of 2 to 9.", "known_errors": "Cells' barriers scatter by a median 21% of their mean. A missed chain leaves a barrier too high, and a missed site too low. Searched twice as hard from another seed, 11 barriers under 2.8 eV moved by a mean of 7% (37% at worst). Higher ones are usually too high: 11 moved by a mean of 12% (39% at worst), mostly downwards. The RPA, at r²SCAN's structures, differed from 113 full shells' barriers by a mean of 4%, and VASP's r²SCAN from 14 barriers by 1%. In cells four times as large, 9 barriers at charge +1 moved by a mean of 1.4%, and 3 other saddles weren't found again. Real films have rarer and deeper traps, and other defects, than a few small cells do.", "film_alone": {"atoms_in_a_cell": {"Hf": 18, "O": 72, "Si": 18}, "density_g_per_cm3": 5.52, "r²SCAN_permittivity_at_Γ_as_a_median_of_three_cells": {"static": 8.7, "optical": 3.03}, "gap_at_Γ_eV": {"r²SCAN": 4.81, "r²SCAN+rVV10": 4.77, "PBEsol": 4.25, "HSE06": 5.96, "DD-PBE0": 7.52}}, "definitions": "A cell's barrier is the highest top on the lowest chain of hops found that takes the guest from its lowest site to a site at least 10 Å away, and counts from the lowest site. The search, in r²SCAN, pulled the guest from the low sites in many directions, ran elastic bands between some of them, converged the saddles that mattered, and relaxed to both sides of each. The other methods were run only at the first site and r²SCAN's one or two highest tops, so they can miss their own highest. It's that atom's own barrier, with no field and no other defect. The charge is the whole cell's, and the barrier has no correction for its images. The film's strain energy is that of its atoms as they stand, with the guest taken away, over the untouched film. Its lasting change compares the last site with the first, each emptied and relaxed. Two of the film's atoms count as bonded up to 0.33 Å over their covalent radii's sum, unless both are Si, Ge, B or P and they share two or more N, O or C neighbours. A bond is listed as broken or made only if their distance also changes by over 0.5 Å, and a metal's contacts with metals, Si or Ge aren't listed.", "this_charge's_mean_energy_over_the_stablest_at_mid-gap_eV": {"r²SCAN": 0.0, "HSE06": 0.48}, "mean_barrier_eV": {"r²SCAN": 1.12, "r²SCAN+rVV10": 1.15, "PBEsol": 1.2, "HSE06": 1.02, "DD-PBE0": 1.02}, "methods_spread_percent_of_r²SCAN's": 16, "methods_agree_on_the_cells'_order": true, "rates": {"about": "log₁₀ of the rate a second of such a move, from each method's mean barrier, with an assumed prefactor of 10¹³ a second, no field, and the film and the charge unchanged. An error of 0.2 eV is 1.5 powers of ten at 400 °C.", "100 °C": {"r²SCAN": -2.1, "r²SCAN+rVV10": -2.5, "PBEsol": -3.2, "HSE06": -0.8, "DD-PBE0": -0.8, "r²SCAN's_slowest_and_fastest_cells": [-4.8, 1.5]}, "400 °C": {"r²SCAN": 4.6, "r²SCAN+rVV10": 4.4, "PBEsol": 4.0, "HSE06": 5.4, "DD-PBE0": 5.4, "r²SCAN's_slowest_and_fastest_cells": [3.2, 6.6]}}, "by_cell": {"cell 1": {"search": "262 pulls and 16 bands met 89 sites and 18 converged saddles, in 6,840 force calls, of which the last 3,766 gained little or nothing.", "barrier_eV": {"r²SCAN": 1.31, "r²SCAN+rVV10": 1.35, "PBEsol": 1.44, "HSE06": 1.16, "DD-PBE0": 1.16}, "r²SCAN": {"lowest_site": {"film's_bonds_changed": "none", "neighbours_Å": "O 2.14, O 2.35, O 2.47, Hf 2.76", "guest's_Bader_charge_e": 0.05, "cell's_moment_μB": 0, "highest_filled_level": {"over_the_film's_valence_edge_eV": 1.72, "share_on_the_guest": 0.72}, "film's_strain_energy_eV": 0.52, "atoms_within_3.6_Å_of_the_guest_xyz": "O 0.82 0.70 -1.85; O -1.23 -0.83 1.82; O 0.21 1.22 2.14; Hf 2.08 1.06 1.47; Hf 0.25 -1.22 -2.53; O -1.80 -1.41 -1.82; Hf -2.43 -1.79 0.53; O 1.12 -2.62 1.16; Si -0.89 0.35 2.92; Si -0.20 1.81 -2.49; O 3.07 -0.48 0.20; O -1.68 1.18 -2.42; O 2.05 2.45 0.11; O -1.19 -3.29 0.00"}, "highest_top": {"distance_from_the_lowest_site_Å": 3.2, "film's_bonds_changed_since_then": "none", "neighbours_Å": "O 2.23, O 2.35, O 2.54, O 2.62", "guest's_Bader_charge_e": 0.15, "cell's_moment_μB": 0, "highest_filled_level": {"over_the_film's_valence_edge_eV": 3.66, "share_on_the_guest": 0.85}, "film's_strain_energy_eV": 0.38, "atoms_within_3.6_Å_of_the_guest_xyz": "O 1.92 -0.67 -0.93; O -0.18 1.16 2.04; O -0.45 0.14 -2.50; O -0.02 -2.38 1.10; Hf 1.80 -1.98 0.55; O 1.96 -0.57 2.16; O -3.02 -0.75 0.18; Si 1.12 0.68 2.88; O 0.99 2.97 -1.08; O -2.74 1.14 -1.66; Si -1.64 1.18 -2.83; Si -1.09 2.53 2.16; Si 3.13 0.27 -1.55; Si -0.40 -1.30 -3.27; O 3.46 0.98 -0.01"}, "hops": [{"top_eV": 1.31, "neighbours_at_the_top_Å": "O 2.23, O 2.35, O 2.54, O 2.62", "next_site_eV": 0.99, "neighbours_there_Å": "O 2.11, O 2.12, Si 2.34", "guest_moves_Å": 4.0, "film's_largest_move_Å": 0.6}, {"top_eV": 1.27, "neighbours_at_the_top_Å": "O 2.24, Si 2.34, O 2.37, O 2.39, O 2.47", "next_site_eV": 0.48, "neighbours_there_Å": "O 2.10, O 2.25, Hf 2.77, Hf 2.80", "guest_moves_Å": 4.2, "film's_largest_move_Å": 0.5, "lesser_sites_passed": 3}, {"top_eV": 0.74, "neighbours_at_the_top_Å": "O 2.49, Hf 2.50, O 2.57, O 2.61, O 2.62, O 2.65", "next_site_eV": 0.06, "neighbours_there_Å": "O 2.15, O 2.21, O 2.59", "guest_moves_Å": 3.7, "film's_largest_move_Å": 0.3, "lesser_sites_passed": 1}], "film's_bonds_changed_at_the_end": "none", "lasting_change_in_the_film_eV": 0.0}}, "cell 2": {"search": "266 pulls and 25 bands met 57 sites and 10 converged saddles, in 5,773 force calls, until nothing was left to try.", "barrier_eV": {"r²SCAN": 1.18, "r²SCAN+rVV10": 1.22, "PBEsol": 1.13, "HSE06": 1.15, "DD-PBE0": 1.17}, "r²SCAN": {"lowest_site": {"film's_bonds_changed": "none", "neighbours_Å": "O 2.09, O 2.10", "guest's_Bader_charge_e": 0.05, "cell's_moment_μB": 0, "highest_filled_level": {"over_the_film's_valence_edge_eV": 1.81, "share_on_the_guest": 0.73}, "film's_strain_energy_eV": 0.44, "atoms_within_3.6_Å_of_the_guest_xyz": "O 1.84 0.89 -0.44; O -1.68 -0.92 0.87; Hf -0.32 -1.46 2.24; O -0.65 -2.63 -1.33; O -1.08 0.53 -2.77; O -1.89 2.17 -0.95; Si 2.11 2.30 0.36; O 1.53 -0.50 2.76; O 2.73 -1.73 0.07; Si -3.19 -0.66 0.37; O 1.06 -2.73 1.56; Si -1.04 2.08 -2.37; Hf -1.60 -1.34 -2.59; O -3.14 -0.57 -1.25; Hf 3.05 -0.56 -1.52; O 0.50 2.56 -2.28; Hf 1.28 -3.24 -0.51; O 0.99 3.42 0.38"}, "highest_top": {"distance_from_the_lowest_site_Å": 3.2, "film's_bonds_changed_since_then": {"broken": {"Hf–O": 1}}, "neighbours_Å": "O 2.23, O 2.24, O 2.53, Hf 2.54, O 2.60, Hf 2.67", "guest's_Bader_charge_e": 0.09, "cell's_moment_μB": 0, "highest_filled_level": {"over_the_film's_valence_edge_eV": 2.29, "share_on_the_guest": 0.74}, "lowest_empty_level": {"over_the_film's_valence_edge_eV": 4.58, "share_on_the_guest": 0.23}, "film's_strain_energy_eV": 0.51, "atoms_within_3.6_Å_of_the_guest_xyz": "O 0.20 -1.52 -1.62; O -0.91 1.00 1.79; O -1.99 0.02 -1.57; Hf 1.50 -2.04 -0.12; O 1.82 1.13 1.48; Hf 0.44 2.36 1.17; Si -1.27 -1.26 -2.21; O 1.42 -1.70 1.89; O 0.51 2.81 -0.95; O 0.00 -3.38 0.45; Si -2.38 0.69 2.40; O 3.32 -0.96 0.12; O -3.24 0.04 1.23"}, "hops": [{"top_eV": 0.68, "neighbours_at_the_top_Å": "O 2.29, Hf 2.54, O 2.61", "next_site_eV": 0.54, "neighbours_there_Å": "O 2.25, O 2.31, Hf 2.54, O 2.56", "guest_moves_Å": 2.0, "film's_largest_move_Å": 0.6, "lesser_sites_passed": 1}, {"top_eV": 1.18, "neighbours_at_the_top_Å": "O 2.23, O 2.24, O 2.53, Hf 2.54, O 2.60, Hf 2.67", "next_site_eV": 0.98, "neighbours_there_Å": "O 2.09, O 2.16, O 2.58, Hf 2.64", "guest_moves_Å": 2.2, "film's_largest_move_Å": 0.4}, {"top_eV": 1.18, "neighbours_at_the_top_Å": "O 2.28, O 2.40, O 2.47, Hf 2.79", "next_site_eV": 0.36, "neighbours_there_Å": "O 2.12, O 2.17", "guest_moves_Å": 3.7, "film's_largest_move_Å": 0.7, "lesser_sites_passed": 4}, {"top_eV": 0.99, "neighbours_at_the_top_Å": "O 2.32, O 2.55, O 2.56, Hf 2.59", "next_site_eV": 0.72, "neighbours_there_Å": "O 2.29, O 2.35, Hf 2.73, Hf 2.83", "guest_moves_Å": 2.9, "film's_largest_move_Å": 0.3, "lesser_sites_passed": 1}, {"top_eV": 0.86, "neighbours_at_the_top_Å": "O 2.18, O 2.61", "next_site_eV": 0.8, "neighbours_there_Å": "O 2.18, Hf 2.83", "guest_moves_Å": 2.0, "film's_largest_move_Å": 0.5, "lesser_sites_passed": 1}], "film's_bonds_changed_at_the_end": "none", "lasting_change_in_the_film_eV": 0.0}}, "cell 3": {"search": "387 pulls and 24 bands met 75 sites and 28 converged saddles, in 9,127 force calls, of which the last 3,663 gained little or nothing.", "barrier_eV": {"r²SCAN": 0.85, "r²SCAN+rVV10": 0.89, "PBEsol": 1.03, "HSE06": 0.76, "DD-PBE0": 0.72}, "r²SCAN": {"lowest_site": {"film's_bonds_changed": {"broken": {"Hf–O": 1, "Si–O": 1}, "made": {"Si–O": 1}}, "neighbours_Å": "O 2.05, O 2.11", "guest's_Bader_charge_e": 0.03, "cell's_moment_μB": 0, "highest_filled_level": {"over_the_film's_valence_edge_eV": 1.51, "share_on_the_guest": 0.73}, "film's_strain_energy_eV": 0.24, "atoms_within_3.6_Å_of_the_guest_xyz": "O -1.74 -0.99 -0.44; O 1.84 0.95 -0.41; O -0.78 -0.21 -2.76; Hf 0.76 2.53 -1.27; Hf -2.36 0.69 -1.60; Si 2.94 -0.14 0.21; O 2.43 -1.66 0.22; Hf -0.80 -2.21 -1.94; Hf -2.72 -0.81 1.36; O -0.11 -3.16 -0.11; O 1.21 -2.09 -2.17; O -1.22 2.30 -1.99; O -3.23 1.03 0.42; O 0.49 -1.17 3.35"}, "highest_top": {"distance_from_the_lowest_site_Å": 4.8, "film's_bonds_changed_since_then": "none", "neighbours_Å": "O 2.28, O 2.29, Hf 2.62", "guest's_Bader_charge_e": 0.13, "cell's_moment_μB": 0, "highest_filled_level": {"over_the_film's_valence_edge_eV": 2.98, "share_on_the_guest": 0.85}, "film's_strain_energy_eV": 0.14, "atoms_within_3.6_Å_of_the_guest_xyz": "O 0.57 -1.85 1.20; O -1.63 -0.46 -1.55; Hf -0.68 -0.86 2.38; O 1.36 2.45 -0.55; O -0.78 1.16 2.59; O 0.89 -0.57 -2.83; O -2.74 1.43 -0.08; O 2.67 -1.63 -0.35; Si -3.01 0.08 -0.92; Si 1.97 -2.51 0.79; Hf -0.66 -1.75 -2.75; O 3.44 0.81 0.24"}, "hops": [{"top_eV": 0.79, "neighbours_at_the_top_Å": "O 2.19, O 2.20, Hf 2.58", "next_site_eV": 0.45, "neighbours_there_Å": "O 2.06, O 2.07", "guest_moves_Å": 4.0, "film's_largest_move_Å": 0.5, "lesser_sites_passed": 2}, {"top_eV": 0.85, "neighbours_at_the_top_Å": "O 2.28, O 2.29, Hf 2.62", "next_site_eV": 0.09, "neighbours_there_Å": "O 2.14, O 2.19, O 2.50, Hf 2.62", "guest_moves_Å": 2.6, "film's_largest_move_Å": 0.6, "lesser_sites_passed": 1}, {"top_eV": 0.82, "neighbours_at_the_top_Å": "O 2.17, O 2.38, O 2.65", "next_site_eV": 0.35, "neighbours_there_Å": "O 2.16, O 2.56, Hf 2.58", "guest_moves_Å": 4.6, "film's_largest_move_Å": 0.3, "lesser_sites_passed": 2}], "film's_bonds_changed_at_the_end": "none", "lasting_change_in_the_film_eV": 0.0}}}, "run_times": ["further relaxations at one charge, in r²SCAN at the searches' cutoff, in our DFT code, 3 runs (109 atoms): 98 to 121 s each on one H100.", "a stretch of the search for hops, in r²SCAN at the searches' cutoff, in our DFT code, 3 runs (109 atoms): 894 to 1,331 s each on one H100.", "bands that could complete a lower chain, in r²SCAN at the searches' cutoff, in our DFT code, 2 runs (109 atoms): 24 to 36 s each on one H100.", "single points in r²SCAN, with the search for lower states, in our DFT code, 8 runs (108 to 109 atoms): 276 to 1,068 s each on 8 vCPUs (AMD EPYC 9755).", "single points in r²SCAN, then r²SCAN+rVV10, then PBEsol, with the search for lower states, in our DFT code, 9 runs (109 atoms): 303 to 542 s each on 8 vCPUs (AMD EPYC 9755).", "single points in HSE06, then DD-PBE0, with the search for lower states, in our DFT code, 9 runs (109 atoms): 40 to 47 s each on one H100.", "relaxations of the film with the guest taken out, in r²SCAN at the searches' cutoff, in our DFT code, 3 runs (108 atoms): 218 to 255 s each on 4 vCPUs (AMD EPYC 9755)."]}